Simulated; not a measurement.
{"reaction": "PH2(NHMe) → PH3 + HN=CH2", "what": "β-Hydride elimination from NHMe in (methylamino)phosphine, in the gas", "ligands": {"NHMe": "methylamido"}, "about": "Each species is calculated as one uncharged molecule in vacuum, in its lowest form found, whatever its form in a real solid, liquid or vapour. Molecules are chosen to fill series, and some have never been made.", "series": ["β-Hydride elimination from NHMe in MH2(NHMe), in the gas", "β-Hydride elimination from X in PH2X, in the gas"], "method": {"program": "The DFT code, in Gaussian basis sets, with all electrons and scalar relativity (X2C).", "structures": "Shapes, conformers and spins were searched with the learned potential OrbMol-v2. The lowest few of each spin were then relaxed in PBE0-D3(BJ), which also gave the harmonic vibrations. That used x2c-TZVPPall on C and H, and the energies' basis on other atoms.", "energies": "Single points on those structures, each with a search for lower electronic states, in x2c-TZVPPall (quadruple zeta from K on) with added diffuse functions, and with no counterpoise correction. Open shells are unrestricted, and so is a singlet where that lowers it. Each species has the spin that is lowest in ωB97M-V, which is the main method. ωB97M(2) is a double hybrid.", "CCSD(T)": "On restricted Hartree–Fock orbitals, in x2c-TZVPPall, plus MP2's change on going to x2c-QZVPPall with added diffuse functions. Hf to Hg instead have cc-pwCVTZ-PP and cc-pwCVQZ-PP, with core potentials. The valence is correlated, with any shells just under it, and the rest is frozen. It isn't extrapolated to a complete basis.", "thermal_terms": "An ideal gas at 1 bar, of rigid rotors with PBE0-D3(BJ)'s unscaled harmonic vibrations. The entropy of modes under about 100 cm⁻¹ is damped by Grimme's formula. Only one conformer counts, so entropies and free energies of floppy molecules are rough. All the methods share these terms, and the spin–orbit shift.", "charges_and_bond_orders": "Intrinsic charges and spin populations come from the DFT code's own form of intrinsic atomic orbitals, and bond orders are Wiberg–Mayer indices in similar orbitals.", "spin_orbit_coupling": "Only degenerate radicals' first-order lowering is counted, from their PBE0 orbitals, or for a free atom from the DFT code's built-in PBE atom."}, "check_against_measurements": "This kind of step is unchecked, as the check had no such case. On 16 measured enthalpies of reductive elimination (of H2, CH4, SiH4 or a halogen, mostly from groups 13 and 14), ωB97M-V is off by a mean of 11 kJ/mol (3.7%), and passes the marks that were set beforehand.", "check_of_the_search": "Of 139 random reactions that were searched again, with 2.5 times the effort and other random starts, 0 of 263 species and 2 of 32 saddles came out over 4 kJ/mol lower. The largest fall in a barrier was 41 kJ/mol (13%). The reaction enthalpies moved by a mean of 0.1 kJ/mol (0.04%). That leaves out 1 whose repeat hadn't ended.", "products_less_reactants": {"enthalpy_at_298_K_kJ_per_mol": {"ωB97M-V": 93.0, "PBE0-D3(BJ)": 104.4, "r²SCAN-D4": 95.0, "ωB97M(2)": 92.0, "CCSD(T)": 84.9}, "agreement": "The 5 values agree on its sign. They span 20 kJ/mol, or 21% of ωB97M-V's.", "its_parts_kJ_per_mol": {"ωB97M-V electronic energy": 109.9, "spin–orbit shift": 0.0, "PBE0-D3(BJ) zero-point energy": -21.9, "heating to 298 K": 5.0}, "PBE0-D3(BJ)_entropy_at_298_K_J_per_mol_K": 144, "ωB97M-V_Gibbs_energy_at_1_bar_kJ_per_mol": {"298 K": 50, "500 K": 21, "700 K": -7}, "D3(BJ)_dispersion's_part_of_PBE0's_value_kJ_per_mol": 6.6}, "barrier": {"path": "One step, in the reactant's spin, in which a hydrogen moves from the ligand's β carbon to the centre, through a four-membered ring. No other mechanism was searched, and one may be faster.", "no_result": "The learned potential OrbMol-v2 found a saddle point, but neither PBE0-D3(BJ) nor ωB97M-V gave one from it that joins these reactants and products. That doesn't show that there is none."}, "species": [{"species": "PH2(NHMe)", "name": "(methylamino)phosphine", "formula": "CH6NP", "spin": "singlet", "starts_relaxed": {"by the learned potential": 24, "by DFT, until clearly higher": 1}, "in_PBE0-D3(BJ)": {"bonds_to_the_centre": [{"ligand": "H", "count": 1, "distances_Å": {"P–H": 1.422}, "bond_order": 0.95, "relaxed_force_constant_N_per_m": 320, "ligand's_intrinsic_charge_e": -0.03}, {"ligand": "H", "count": 1, "distances_Å": {"P–H": 1.434}, "bond_order": 0.93, "relaxed_force_constant_N_per_m": 297, "ligand's_intrinsic_charge_e": -0.06}, {"ligand": "NHMe", "count": 1, "distances_Å": {"P–N": 1.695}, "bond_order": 0.98, "relaxed_force_constant_N_per_m": 368, "ligand's_intrinsic_charge_e": -0.26}], "angles_degrees": {"H–P–H": [92], "H–P–N": [98, 102]}, "centre's_charge_e": {"intrinsic": 0.35, "Bader": 1.75}, "dipole_moment_D": 1.58, "highest_filled_level_eV": -7.04, "orbital_gap_eV": 6.73, "zero_point_energy_kJ_per_mol": 189.9, "entropy_at_298_K_J_per_mol_K": 293, "strongest_harmonic_infrared_bands_[cm⁻¹,km/mol]": [[481, 83], [1177, 53], [2290, 124], [2371, 76], [2997, 64]], "atoms_Å": "P 0.000 0.000 0.000; H 0.562 0.294 1.273; H 1.297 -0.144 -0.595; C 0.536 2.649 -0.518; N -0.431 1.577 -0.449; H 0.039 3.589 -0.767; H 1.330 2.469 -1.256; H 1.011 2.771 0.457; H -1.128 1.601 -1.174"}}, {"species": "PH3", "name": "phosphine", "formula": "H3P", "spin": "singlet", "starts_relaxed": {"by the learned potential": 16, "by DFT, until clearly higher": 3}, "in_PBE0-D3(BJ)": {"bonds_to_the_centre": [{"ligand": "H", "count": 3, "distances_Å": {"P–H": 1.419}, "bond_order": 1.0, "relaxed_force_constant_N_per_m": 334, "ligand's_intrinsic_charge_e": 0.01}], "angles_degrees": {"H–P–H": [93]}, "centre's_charge_e": {"intrinsic": -0.03, "Bader": 1.5}, "dipole_moment_D": 0.63, "highest_filled_level_eV": -7.89, "orbital_gap_eV": 7.65, "zero_point_energy_kJ_per_mol": 62.8, "entropy_at_298_K_J_per_mol_K": 210, "strongest_harmonic_infrared_bands_[cm⁻¹,km/mol]": [[1002, 17], [1131, 22], [2407, 29], [2418, 100]], "atoms_Å": "P 0.000 0.000 0.000; H 1.240 -0.593 -0.353; H 0.581 1.280 0.195; H 0.134 -0.353 1.368"}}, {"species": "HN=CH2", "name": "methanimine", "formula": "CH3N", "smiles": "C=N", "spin": "singlet"}], "run_times": ["search over shapes, conformers and spins, with the learned potential OrbMol-v2, 3 runs (4 to 9 atoms): 12 to 19 s each on 4 vCPUs (AMD EPYC).", "PBE0-D3(BJ) relaxations and vibrations, in the DFT code, 3 runs (4 to 9 atoms): 8 to 44 s each on 4 vCPUs (AMD EPYC, Intel Xeon).", "single points in four functionals, with PBE0's charges and bond orders, in the DFT code, 3 runs (4 to 9 atoms): 10 to 40 s each on 4 vCPUs (AMD EPYC).", "CCSD(T) in a triple-zeta basis, and MP2 in a quadruple-zeta one, in the DFT code (9 atoms): 12 s on 8 vCPUs (AMD EPYC).", "CCSD(T) in a triple-zeta basis, and MP2 in a quadruple-zeta one, in the DFT code, 2 runs (4 to 5 atoms): 3 to 10 s each on 4 vCPUs (AMD EPYC).", "search for the saddle point, with the learned potential OrbMol-v2 (9 atoms): 104 s on 4 vCPUs (AMD EPYC).", "PBE0-D3(BJ) saddle search and vibrations, in the DFT code (9 atoms): 32 s on 4 vCPUs (Intel Xeon).", "ωB97M-V saddle search, relaxations and vibrations, in the DFT code (9 atoms): 119 s on 4 vCPUs (AMD EPYC)."]}